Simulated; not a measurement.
{"formula": "CrBO3", "space_group": "R-3c", "property": "band gap", "method": {"name": "HSE06, without phonons or spin–orbit coupling", "program": "dft", "known_error": "In our tests on 44 magnetic insulators of 3d metals, HSE06 missed the measured gap, mostly an edge of absorption, by 0.7 eV on average, and was usually too wide."}, "notes": ["The least direct gap is taken within one spin.", "HSE06's band edges were sought on its k-mesh, at points where the ground state's bands lie at or near their edges, and where its own levels pointed to a narrower gap. So a place that symmetry doesn't fix is usually taken from those bands, and is only rough.", "Excitations within a partly filled d shell can absorb light far below this gap.", "Coordinates of k are in the reciprocal axes of the conventional cell.", "The remaining notes are on the crystal's structure and ground state.", "r²SCAN+U can choose the wrong magnetic order, or give one to a crystal that really has none."], "caution": "The crystal's structure or ground state is in some doubt; see the notes after the results.", "values": {"band_gap_eV": 4.24, "gap_type": "indirect", "valence_top_at": "near k = (0.23, 0.39, 1)", "conduction_bottom_at": "zone-boundary point k = (0, 0.5, 1)", "least_direct_gap_eV": 4.3, "least_direct_gap_at": "zone-boundary point k = (0, 0.5, 1)", "sizes_of_the_largest_moments_within_atomic_spheres_μB": {"Cr": 2.51}}, "structure": {"cell": {"a": 4.585, "c": 14.306}, "sites": [["Cr", "6b", 0, 0, 0], ["B", "6a", 0, 0, 0.25], ["O", "18e", 0.3, 0, 0.25]], "relaxed_in": "r²SCAN+U (U = 1 eV on Cr)", "starting_structure": "a measured one from the Crystallography Open Database"}, "ground_state": {"method": "r²SCAN+U", "program": "dft", "energy_above_hull_meV_per_atom": 0, "band_gap_eV": 2.71, "magnetic_order": "ferromagnetic", "kind_of_order_is_decided_in_this_method": false}, "notes_on_the_results": {"notes": ["Both edges belong to the majority spin.", "The remaining notes are on the crystal's structure and ground state.", "The magnetic order is undecided, since the lowest states are too close to rank with confidence.", "The gap depends on the order: in r²SCAN+U and on the same k-points, another state, with opposed spins and no net moment, has a gap that is 0.26 eV wider."]}, "run_times": {"this_property": ["HSE06 single point with band energies (10 atoms, 108 k-points, bands at 2 k-points, spin-polarised): 44 s on 16 vCPUs (AMD EPYC)."]}}